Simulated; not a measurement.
{"formula": "Sr2Pd3In6", "space_group": "P-62m", "property": "orbital make-up of the electronic states", "method": {"name": "r²SCAN, with Löwdin's projections of the states", "program": "our DFT code", "known_error": "In our tests on 61 crystals, our DFT code and VASP agreed within 0.05 eV on a centre and 1 point on a share nine times in ten, but another choice of orbitals often changes a share by 10 to 60% of itself, and typically moves a centre by 0.1 eV, or by 0.3 for an early metal's d and 0.7 for a metal's p."}, "notes": ["Our DFT code projects the states on free atoms' orbitals, made orthogonal by Löwdin's method, and our own script averages over energy, so counts and shares are approximate.", "A shell's centre is the mean energy of the middle 80% of its filled states, over all its element's atoms, and its marks are the means around their 10% and 90% points. Its count includes its share of the bonds, so a formally empty shell has one too.", "Energies are from the Fermi level, and states are counted down to −12 eV, or −17 for In 5s and In 5p. A shell may have gaps between its marks, so its centre is a mean and needn't be a level. Weight in a distant band can pull a mark far out, and the centre too.", "Densities of states are of both spins, and are converged to about 5%, except beside narrow peaks and in dips. Those at the Fermi level are averaged over about 0.1 eV, so beside a steep edge they take in its tail.", "The rest of the states lies in shells that aren't named, such as most elements' outer s, or in no orbital, as between the atoms. Most metals' empty p shells aren't projected on, so their neighbours' counts and shares take in part of that weight.", "The empty d shell of Sr is projected on for the shares, and not for the counts.", "The d shell of Sr is wide enough to take in part of the neighbours' states, so its weight at the Fermi level can be too high.", "These states are calculated without spin–orbit coupling, which would split In 5p."], "values": {"filled_shells": {"Pd 4d": {"electrons_per_atom": 9.4, "centre_eV": -2.93, "lower_mark_eV": -3.9, "upper_mark_eV": -1.9}, "In 5s": {"electrons_per_atom": 1.2, "centre_eV": -5.35, "lower_mark_eV": -8.2, "upper_mark_eV": -1.4}, "In 5p": {"electrons_per_atom": 2.1, "centre_eV": -2.66, "lower_mark_eV": -6.5, "upper_mark_eV": -0.4}}, "states_at_the_fermi_level_per_eV_per_atom": 0.41, "mean_states_per_eV_per_atom_in_ranges_from_the_fermi_level": {"−1.5 to 0 eV": 0.49, "−0.3 to 0 eV": 0.44, "0 to 0.3 eV": 0.37, "0 to 1.5 eV": 0.4}, "shares_at_the_fermi_level_percent": {"In 5p": 59, "Sr 4d": 15, "Pd 4d": 12, "In 5s": 8, "the rest": 7}, "states_at_the_fermi_level_per_eV_per_atom_of_its_element": {"Sr 4d": 0.33, "Pd 4d": 0.18, "In 5s": 0.056, "In 5p": 0.44}}, "structure": {"cell": {"a": 8.272, "c": 4.626}, "sites": [["Sr", "2c", "1/3", "2/3", 0], ["Pd", "3g", 0.3705, 0, 0.5], ["In", "3f", 0.2064, 0, 0], ["In", "3g", 0.6965, 0, 0.5]], "relaxed_in": "r²SCAN", "starting_structure": "a calculated one from the Alexandria database"}, "ground_state": {"method": "r²SCAN", "program": "our DFT code", "energy_above_hull_meV_per_atom": 61, "magnetic_order": "none"}, "notes_on_the_results": {"notes": ["Within 1.5 eV of the Fermi level the density of states, per eV and atom and averaged over about 0.1 eV, is highest (0.59) at −0.55 eV. Within 1.5 eV of the Fermi level it is lowest (0.34) at the upper end of that range."]}, "run_times": {"this_property": ["Our DFT code, r²SCAN single point with density of states, 2 runs (11 atoms, 200 k-points, 1,134-point k-mesh for the density of states): 34 to 39 s each on 16 vCPUs (AMD EPYC).", "Of these, the runs added for the analysis of the shells (methods run: r²SCAN) used 10 vCPU-minutes.", "Of these, the runs added for the analysis of the Fermi level (methods run: r²SCAN) used 9.1 vCPU-minutes.", "A calculation may also rest on runs that weren't added for it."]}}